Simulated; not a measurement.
{"material": "amorphous SiO₂/largely crystalline HfO₂ with an oxide layer of 75% Sc and 25% V", "family": "dipole layers between amorphous silica and largely crystalline hafnia", "design": {"dopant": "V", "codopant": "Sc", "share": 75}, "added_cations_1e14_per_cm2": {"Sc": 5.44, "V": 1.81}, "method": "Learned potentials made this structure. NEP89 quenched the two films, and PET-MAD relaxed them, and then, with every mass set to 25 u, melted the middle of the stack at 5000 K, held it at 3200 K for 4.5 ps, cooled it to 1400 K in 9 ps and then to 100 K, and relaxed it. r²SCAN at 500 eV (PAW, Γ point, dipole correction) then relaxed it for up to 12 steps, towards 0.12 eV/Å. Atoms tagged 0 stayed where the potentials put them, and those tagged 2 moved as one body. The undoped stacks' and crystalline oxides' values were calculated beforehand in the DFT code, with the same PAW files. A threshold shift is the vacuum step of a blank, which is the same stack with a layer of HfO₂, less this stack's.", "check_against_measurements": "This method missed its check: for six elements, differences between mean shifts were 0.32 V off, where 0.25 was allowed and predicting no change gives 0.44. That supports a large change's direction, and not its size. The other quantities are unchecked. Measured with Sc alone, in other stacks: −0.05 V for a whole film of its oxide, with fixed charge taken out (Adachi et al., ECS Transactions 11(4), 157, 2007). No measured shift was compared for V.", "limits": "There is no silicon channel, gate metal or fixed charge, and the layer was put at the interface by hand. The potentials have no explicit long-range electrostatics. PET-MAD's energies favour large dipoles more than r²SCAN's do, so it probably exaggerates differences between layers. The slab's free faces can set its gap. The melt's height is fixed by an assumed volume for each oxide, which the added thickness mostly repeats.", "note": "This is one small glass. Its step scatters from glass to glass by 0.6 to 1.2 V, depending on the layer, so only the mean of many is a prediction. A state's shares are as the DFT code divides it among the atoms, and another division would give other shares.", "zero_of_the_shifts": "The blank only adds HfO₂ to HfO₂, which should shift nothing, yet its vacuum step lies 0.26 ± 0.05 V from that of the stack with no layer, for an unknown cause. So the zero of these shifts is unsure by about that much, and those from the blank were mostly more negative than the measured ones. This layer's mean shift is negative from the blank and positive from the stack with no layer, so the calculation doesn't show which way it moves a threshold.", "threshold_shift_of_all_cells_V": {"mean": -0.195, "standard_error": 0.083, "cells": 126, "mean_from_the_stack_with_no_layer": 0.074}, "r2SCAN": {"vacuum_step_hafnia_less_silica_eV": -2.635, "slab_gap_eV": 2.147, "highest_filled_state_shares": {"O": 0.94, "Si": 0.03, "Hf": 0.0, "V": 0.01, "Sc": 0.02}, "lowest_empty_state_shares": {"O": 0.28, "Si": 0.0, "Hf": 0.02, "V": 0.64, "Sc": 0.06}, "threshold_shift_V": 1.012, "largest_force_left_eV_per_angstrom": 0.112, "dopants": {"Sc": {"effective_coordination_number": 5.32, "oxygen_bond_angstrom": 2.11, "share_of_its_oxygens_on_Si": 0.29, "share_of_its_oxygens_on_Hf": 0.5}, "V": {"effective_coordination_number": 3.98, "oxygen_bond_angstrom": 1.712, "share_of_its_oxygens_on_Si": 0.0, "share_of_its_oxygens_on_Hf": 0.5}}, "Si_O_Si_bridges": 46, "oxygens_on_one_Si": 5, "O_O_bonds": 0}, "structure_from_the_learned_potentials": {"cell_angstrom": [10.5, 10.5, 29.0], "elements": "O Si O Si O O O Si Si Si Si O O O O O O O Si O O O O O O O O Si Si O O O Si Si Si Si O O O O O Si O Si Si O O Si O O O Si Si Si O O Si O O O O O O O O O O Si Si O O Si O O O O Hf O Hf O Hf O O O O O O O Hf O O O O Hf O Hf Hf Hf Hf Hf O O O O O O O O Hf Hf O O O O O O O O Hf Hf O O Hf O Hf O O Hf O Hf O Hf O O Hf O Hf O Hf Hf O Hf O O O O O O V O O Sc V O O O Sc Sc O O O O O Sc Sc Sc", "tags": "1110001101110111100011001101110100101100111100011110000000010000010000011221121111111212211212212211222212111121112221121222222221121121221211221111111111111111111111", "positions_angstrom": [[8.563, 6.447, 11.883], [5.154, 2.55, 14.247], [6.877, 2.292, 10.284], [8.991, 2.382, 6.367], [5.299, 9.043, 7.267], [9.316, 6.219, 5.281], [4.464, 4.013, 14.137], [9.633, 1.021, 11.317], [4.609, 7.704, 7.85], [1.996, 4.522, 11.469], [7.215, 2.577, 11.874], [1.745, 9.869, 10.134], [9.418, 9.768, 7.629], [0.47, 1.908, 11.28], [7.194, 5.342, 9.832], [3.941, 7.852, 11.881], [4.163, 5.419, 9.562], [3.86, 3.095, 8.155], [1.38, 1.75, 6.726], [6.755, 5.609, 5.274], [2.276, 3.246, 12.446], [4.661, 7.768, 9.47], [10.026, 8.776, 5.28], [5.055, 3.831, 6.015], [7.452, 4.151, 12.133], [8.964, 0.911, 9.824], [8.08, 2.36, 7.721], [4.331, 6.691, 10.714], [10.107, 6.291, 11.281], [0.611, 7.596, 11.606], [10.437, 7.407, 7.479], [8.519, 1.698, 12.263], [5.292, 5.45, 5.947], [2.692, 6.386, 6.298], [2.537, 0.647, 9.404], [8.342, 5.941, 8.907], [5.728, 6.185, 11.728], [9.788, 5.846, 9.726], [0.071, 2.704, 6.64], [8.96, 0.892, 5.663], [2.014, 4.168, 9.866], [1.974, 1.743, 11.916], [0.519, 5.093, 11.881], [0.562, 9.121, 10.999], [9.948, 10.167, 6.131], [8.339, 5.241, 7.466], [8.464, 3.611, 5.448], [7.632, 1.468, 9.052], [5.248, 8.352, 14.12], [2.162, 0.472, 12.88], [6.131, 2.193, 13.004], [4.161, 2.634, 6.633], [5.199, 0.071, 7.781], [8.218, 5.172, 5.847], [0.951, 0.298, 6.128], [2.693, 2.35, 5.961], [10.4, 7.28, 5.848], [2.547, 5.174, 7.392], [3.906, 0.121, 8.76], [9.986, 8.817, 9.894], [8.208, 7.57, 8.748], [5.4, 6.366, 7.314], [3.919, 6.022, 5.264], [6.625, 0.3, 8.489], [1.715, 1.569, 8.29], [2.976, 1.572, 10.642], [4.995, 1.237, 6.655], [9.597, 8.398, 8.479], [3.162, 4.442, 8.719], [3.12, 7.67, 7.192], [1.366, 6.71, 5.447], [7.221, 5.579, 11.437], [4.299, 1.152, 14.312], [1.826, 9.719, 23.732], [1.827, 6.221, 23.736], [2.425, 7.865, 14.076], [3.982, 4.52, 19.596], [1.824, 2.718, 23.732], [6.586, 9.85, 18.411], [8.068, 6.235, 19.761], [3.857, 0.933, 19.65], [2.799, 6.246, 19.887], [2.824, 2.732, 19.641], [5.402, 6.148, 20.031], [10.353, 7.854, 18.083], [4.231, 4.471, 21.722], [2.668, 2.715, 16.406], [9.48, 4.477, 21.721], [2.977, 7.97, 23.307], [5.326, 9.715, 20.018], [0.095, 6.204, 20.054], [9.484, 7.969, 21.723], [2.516, 8.032, 18.045], [2.973, 0.969, 23.305], [6.752, 0.972, 21.919], [1.338, 6.188, 18.379], [0.391, 9.719, 22.202], [5.642, 6.221, 22.207], [3.872, 7.973, 19.678], [9.132, 8.005, 19.679], [9.477, 0.976, 21.72], [1.506, 4.471, 21.918], [9.517, 9.723, 23.67], [9.515, 2.724, 23.672], [7.756, 8.104, 18.061], [9.519, 6.221, 23.678], [5.53, 2.631, 15.926], [7.08, 7.028, 15.979], [1.245, 9.729, 18.288], [9.25, 4.44, 19.557], [6.756, 4.472, 21.916], [0.092, 1.027, 18.036], [0.148, 4.442, 18.06], [4.171, 6.235, 15.53], [4.227, 0.97, 21.722], [7.078, 6.22, 23.735], [4.268, 9.722, 23.68], [5.112, 7.757, 18.089], [6.588, 2.769, 18.285], [8.222, 0.971, 23.304], [2.754, 9.704, 19.871], [4.268, 6.218, 23.675], [8.227, 7.97, 23.306], [1.511, 7.97, 21.916], [2.973, 4.468, 23.306], [7.075, 2.723, 23.733], [6.758, 7.969, 21.918], [5.638, 2.722, 22.206], [7.077, 9.72, 23.733], [9.232, 1.061, 19.56], [0.102, 9.701, 19.981], [5.639, 9.72, 22.207], [0.086, 2.731, 20.033], [8.082, 9.8, 19.855], [0.388, 2.721, 22.203], [2.565, 0.768, 17.992], [8.225, 4.471, 23.306], [1.502, 0.97, 21.915], [1.496, 2.746, 18.088], [0.39, 6.222, 22.206], [5.379, 2.796, 19.979], [6.633, 6.224, 18.317], [4.233, 7.976, 21.725], [4.265, 2.72, 23.674], [5.247, 4.54, 17.938], [2.672, 4.667, 17.976], [7.7, 1.01, 18.012], [5.87, 9.48, 16.445], [1.065, 7.689, 15.153], [8.049, 2.75, 19.76], [7.751, 4.486, 17.985], [4.023, 4.311, 16.137], [6.58, 8.494, 15.225], [3.281, 9.74, 15.71], [5.156, 1.007, 18.093], [0.569, 9.071, 16.102], [3.494, 9.779, 13.662], [3.914, 1.061, 16.324], [10.174, 10.109, 11.938], [8.072, 9.227, 14.976], [10.03, 7.115, 14.758], [3.165, 5.608, 11.81], [1.577, 6.537, 16.281], [9.104, 8.063, 16.287], [4.138, 6.499, 13.412], [3.873, 7.968, 16.4]]}, "structure_after_r2SCAN": {"cell_angstrom": [10.5, 10.5, 29.0], "elements": "O Si O Si O O O Si Si Si Si O O O O O O O Si O O O O O O O O Si Si O O O Si Si Si Si O O O O O Si O Si Si O O Si O O O Si Si Si O O Si O O O O O O O O O O Si Si O O Si O O O O Hf O Hf O Hf O O O O O O O Hf O O O O Hf O Hf Hf Hf Hf Hf O O O O O O O O Hf Hf O O O O O O O O Hf Hf O O Hf O Hf O O Hf O Hf O Hf O O Hf O Hf O Hf Hf O Hf O O O O O O V O O Sc V O O O Sc Sc O O O O O Sc Sc Sc", "tags": "1110001101110111100011001101110100101100111100011110000000010000010000011221121111111212211212212211222212111121112221121222222221121121221211221111111111111111111111", "positions_angstrom": [[8.53, 6.474, 11.874], [5.166, 2.432, 14.092], [6.912, 2.331, 10.247], [8.991, 2.382, 6.367], [5.299, 9.043, 7.267], [9.316, 6.219, 5.281], [4.477, 3.896, 13.974], [9.648, 1.031, 11.262], [4.609, 7.704, 7.85], [1.951, 4.498, 11.453], [7.264, 2.615, 11.822], [1.743, 9.874, 10.137], [9.418, 9.768, 7.629], [0.51, 1.865, 11.146], [7.183, 5.345, 9.823], [3.844, 7.864, 11.814], [4.145, 5.438, 9.554], [3.86, 3.095, 8.155], [1.38, 1.75, 6.726], [6.755, 5.609, 5.274], [2.203, 3.214, 12.438], [4.677, 7.791, 9.46], [10.026, 8.776, 5.28], [5.055, 3.831, 6.015], [7.372, 4.193, 12.144], [8.943, 0.874, 9.804], [8.08, 2.36, 7.721], [4.306, 6.716, 10.667], [10.086, 6.312, 11.294], [0.59, 7.617, 11.656], [10.437, 7.407, 7.479], [8.622, 1.828, 12.211], [5.292, 5.45, 5.947], [2.692, 6.386, 6.298], [2.54, 0.652, 9.397], [8.342, 5.941, 8.907], [5.695, 6.232, 11.688], [9.777, 5.842, 9.745], [0.071, 2.704, 6.64], [8.96, 0.892, 5.663], [2.003, 4.154, 9.855], [1.97, 1.712, 11.871], [0.491, 5.099, 11.884], [0.555, 9.135, 11.008], [9.948, 10.167, 6.131], [8.339, 5.241, 7.466], [8.464, 3.611, 5.448], [7.634, 1.464, 9.029], [5.211, 8.252, 13.934], [2.11, 0.394, 12.79], [6.215, 2.094, 12.924], [4.161, 2.634, 6.633], [5.199, 0.071, 7.781], [8.218, 5.172, 5.847], [0.951, 0.298, 6.128], [2.693, 2.35, 5.961], [10.4, 7.28, 5.848], [2.547, 5.174, 7.392], [3.906, 0.121, 8.76], [10.01, 8.773, 9.895], [8.208, 7.57, 8.748], [5.4, 6.366, 7.314], [3.919, 6.022, 5.264], [6.625, 0.3, 8.489], [1.715, 1.569, 8.29], [3.02, 1.565, 10.638], [4.995, 1.237, 6.655], [9.597, 8.398, 8.479], [3.162, 4.442, 8.719], [3.12, 7.67, 7.192], [1.366, 6.71, 5.447], [7.193, 5.612, 11.416], [4.304, 1.045, 14.086], [1.729, 9.6, 23.454], [1.73, 6.102, 23.458], [2.462, 7.712, 13.962], [3.896, 4.391, 19.332], [1.727, 2.6, 23.455], [6.516, 9.734, 18.164], [7.974, 6.113, 19.485], [3.763, 0.8, 19.382], [2.71, 6.124, 19.623], [2.736, 2.6, 19.369], [5.31, 6.042, 19.76], [10.271, 7.694, 17.809], [4.134, 4.352, 21.445], [2.607, 2.588, 16.156], [9.384, 4.358, 21.444], [2.88, 7.851, 23.03], [5.237, 9.588, 19.763], [-0.0, 6.085, 19.788], [9.387, 7.85, 21.445], [2.444, 7.904, 17.771], [2.876, 0.851, 23.027], [6.655, 0.853, 21.641], [1.255, 6.052, 18.121], [0.294, 9.6, 21.925], [5.545, 6.102, 21.929], [3.792, 7.844, 19.402], [9.054, 7.882, 19.402], [9.381, 0.857, 21.442], [1.409, 4.352, 21.64], [9.42, 9.604, 23.393], [9.418, 2.605, 23.395], [7.687, 7.998, 17.809], [9.422, 6.102, 23.4], [5.506, 2.503, 15.778], [7.036, 6.933, 15.728], [1.176, 9.598, 18.009], [9.149, 4.316, 19.27], [6.659, 4.354, 21.639], [0.017, 0.896, 17.764], [0.069, 4.307, 17.801], [4.151, 6.115, 15.377], [4.13, 0.852, 21.445], [6.981, 6.102, 23.458], [4.171, 9.603, 23.402], [5.049, 7.662, 17.828], [6.491, 2.644, 17.975], [8.126, 0.853, 23.026], [2.663, 9.571, 19.607], [4.171, 6.1, 23.398], [8.13, 7.851, 23.029], [1.414, 7.852, 21.639], [2.877, 4.35, 23.029], [6.978, 2.604, 23.456], [6.661, 7.851, 21.641], [5.541, 2.603, 21.928], [6.98, 9.601, 23.455], [9.145, 0.946, 19.274], [0.023, 9.56, 19.697], [5.542, 9.601, 21.93], [-0.007, 2.603, 19.766], [8.002, 9.691, 19.607], [0.291, 2.602, 21.926], [2.486, 0.634, 17.724], [8.128, 4.353, 23.028], [1.405, 0.851, 21.638], [1.416, 2.609, 17.806], [0.293, 6.103, 21.929], [5.294, 2.686, 19.701], [6.551, 6.113, 18.045], [4.136, 7.858, 21.448], [4.168, 2.602, 23.397], [5.162, 4.43, 17.687], [2.59, 4.532, 17.724], [7.625, 0.886, 17.737], [5.817, 9.402, 16.202], [1.014, 7.511, 14.908], [7.962, 2.632, 19.461], [7.665, 4.375, 17.697], [3.94, 4.193, 15.934], [6.55, 8.415, 15.001], [3.231, 9.64, 15.446], [5.076, 0.872, 17.851], [0.535, 8.898, 15.844], [3.47, 9.611, 13.367], [3.848, 0.923, 16.066], [10.132, 10.12, 11.922], [8.052, 9.129, 14.739], [9.965, 6.966, 14.487], [3.13, 5.575, 11.788], [1.492, 6.348, 16.033], [9.058, 7.91, 16.008], [4.15, 6.391, 13.325], [3.804, 7.89, 16.144]]}, "run_times": ["melt and quench of 2 cells with the learned potential PET-MAD, 64 runs (166 atoms): 2,687 to 6,491 s each on 4 vCPUs (AMD EPYC, Intel Xeon).", "r²SCAN relaxation, 128 runs (166 atoms): 112 to 1,077 s each on 16 vCPUs (AMD EPYC, Intel Xeon).", "HSE06 single point, 4 runs (166 atoms): 555 to 1,062 s each on 16 vCPUs (AMD EPYC, Intel Xeon)."]}